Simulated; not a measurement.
{"defect": "As in place of Si", "place": "1.6 Å into the amorphous SiO₂ from interface 2, Si(001) under SiO₂", "stack": "SiO₂ on Si(001) (model 3)", "series": ["an impurity on one Si site of amorphous SiO₂ (at atom Si120) in a stack of SiO₂ on Si(001) (model 3), by its element"], "model": "The clean cell has 208 atoms and is 10.9 × 10.9 Å in the plane. It repeats 18 Å of Si and 12 Å of amorphous SiO₂, with no vacuum. In the plane the Si has r²SCAN's lattice constant (a = 5.444 Å). The film is one small, fully bonded network of about 2.2 g/cm³, which stands in for the glass. The channel's atoms with one, two and three bonds to O number 2, 5 and 2 at interface 1, and 2, 5 and 0 at interface 2. The cell is one of 48 networks that were annealed by switching bonds under a model of springs, with six H atoms on chosen sorts of site. The learned potential PET-MAD relaxed the lowest, and r²SCAN chose among eight for a low energy, a clean gap, a small field in the channel and a usual density. The cell was aged until 47 anneals and pushes with PET-MAD proposed nothing that r²SCAN put 0.01 eV lower. r²SCAN then relaxed its atoms and its period. A real interface has many local structures, and this is only one. The disorder of so small a cell leaves a built-in field of about 0.5 V/nm in the film, in HSE06, which shifts its levels with depth.", "method": "Plane-wave PAW DFT in our DFT code, with waves that fade out about a cutoff of 510 eV and end at 561, the one k-point (¼, ¼, ¼) and 0.01 eV of Gaussian smearing. The meta-GGA r²SCAN and the screened hybrid HSE06 each relaxed all the atoms, at a fixed lattice. The learned potential PET-MAD, which knows no charge, relaxed 122 starts near this site and proposed 32 forms. Rough neutral single points, and then the relaxed states' orbitals, suggested which charges could be stable with the Fermi level between about -1.6 and 2.7 eV on HSE06's scale below. No charge past ±4 was tried, nor past ±2 in a cell that differs from the clean one only by an O atom or an added H. r²SCAN relaxed the likeliest forms, and some that were built by rule, with the charge +1, 0 or −1. In each charge that it held, it also relaxed any new form among the lowest two that another learned potential found from those forms and 32 or more distortions. That search had two rounds, whose starts and forms are counted together, repeats included. The second had more and other distortions, and handed up to twice as many forms to r²SCAN. HSE06 relaxed the lowest of them and further starts, with the charge +1, 0 or −1. Each charge's lowest state was then solved again, in every functional, with a free spin and a search for lower electronic states. A charge counts only if it stays at the defect. Its periodic images are removed by this study's own solution of Komsa and Pasquarello's model, with a Gaussian charge and a fitted dipole between layers of calculated permittivity, lined up at the far atoms. As a check, HSE06 relaxed each state again in a cell of twice the area, without that search. A layer's band edges are calculated apart, in the same functional on a k-mesh, and lined up by the potential at its inner atoms. They are the bulk material's, and lack a thin layer's confinement, though a monolayer's are those of the lone sheet. A crystal's have r²SCAN's shift from spin–orbit coupling, which nothing else has, and a glass's lie in the tails of its bands. No energy has vibrations or temperature.", "known_errors": "Against 10 measured levels of dangling bonds at Si and SiC under SiO₂, HSE06 was 0.58 eV off on average (28% of the gap). That failed our check, as it did no better between like cases than predicting no change. On Si its +1/0 levels were on average 0.31 eV too low (28%), and its 0/−1 levels 0.13 eV too high (12%). On SiC those of a C adatom over a second-layer C, which may not be the measured centre, were 2.01 eV too high (62%). Against 46 measured levels of main-group defects in bulk crystals, placed in the middle of such stacks' channels, HSE06 gave a value for 43, and was 0.13 eV off on average (7% of the gap). That missed our marks, but beat predicting no change between like cases. Against 24 measured levels of transition metals placed likewise, HSE06 was 0.18 eV off on average (13% of the gap). That passed our check. Against 9 measured levels in insulators, which are less surely assigned, HSE06 gave a value for 7, and was 0.54 eV off on average (8% of the insulator's calculated gap), mostly too low. That missed our marks, but beat predicting no change between like cases. Against 36 measured valence offsets at insulators, HSE06 was 0.73 eV off on average (36% of their size), mostly too low. That missed our marks, but beat predicting no change between like cases. HSE06's isotropic hyperfine couplings were a median of 22% from 9 measured ones. That missed our marks, but beat predicting no change between like cases. This stack's HSE06 barrier for holes from Si into amorphous SiO₂, as a mean over its interfaces, is 0.69 eV (15%) under the median of 4 laboratories' measurements. This stack's HSE06 barrier for electrons from the valence edge of Si into amorphous SiO₂, as a mean over its interfaces, is 0.55 eV (13%) under the median of 2 laboratories' measurements. A 4×4 k-mesh moved r²SCAN's formation energies of seven defects by up to 0.03 eV (about 1%) in a stack on Si that is 12 Å wide, and a Si vacancy's by 0.18 eV (about 5%) in one of 11 Å. The search for forms had one round unless the method says two, and it can miss a lower one, above all in a glass. After one round, a harder search put some charge over 0.1 eV lower in r²SCAN in 18 of 70 random defects, by 0.55 eV on average (19% of those formation energies) and up to 1.3. After two, a third round did so in 8 of 50 others, by 0.47 eV on average (23% of those formation energies) and up to 1.0. A state with fewer than two unpaired electrons had our DFT code's light search for lower electronic states, and its standard one lowered none of 180 such states. In 139 defects, VASP's r²SCAN levels on the same structures differed by 0.02 eV on average (0.8% of the first layer's HSE06 gap).", "notes": ["A cell of twice the area moves HSE06's energy of charge +1 by +0.18 eV, so the values aren't converged to better than that.", "The defect may have further levels in its own layer's wider gap, since a charge whose orbital lies in the bands of Si can't be kept on it here."], "conventions": "Edges, levels and orbitals count from each functional's own valence edge of Si, where that layer comes nearest to the defect. A formation energy has the Fermi level there, and exchanges atoms with grey As and Si. A solid element has its r²SCAN structure, with rVV10 for As, a dense k-mesh, and no spin unless it's Cr, Mn, Fe, Co or Ni. Atoms keep their numbers in the clean stack. The near atoms' places count from the defect's centre, with z across the layers. Each is at its periodic image nearest that, so a bond may cross the cell's edge. An IAO charge is an atom's charge in our DFT code's intrinsic atomic orbitals. A distortion includes any shift of whole layers against each other, which so small a cell can exaggerate.", "the_site_in_the_clean_stack_in_HSE06": {"atoms": [{"atom": "Si120", "bonds_angstrom": ["O 1.610", "O 1.619", "O 1.620", "O 1.626"], "bond_angles_degrees": [105.9, 108.1, 110.3, 110.3, 111.0, 111.3], "iao_charge": 1.83}]}, "band_edges_eV": {"HSE06": {"Si": {"valence": 0.0, "conduction": 1.13}, "amorphous SiO₂": {"valence": -4.05, "conduction": 3.43}}, "HISS": {"Si": {"valence": 0.0, "conduction": 1.41}, "amorphous SiO₂": {"valence": -4.54, "conduction": 4.0}}, "TASK": {"Si": {"valence": 0.0, "conduction": 1.0}, "amorphous SiO₂": {"valence": -3.81, "conduction": 4.69}}, "r²SCAN": {"Si": {"valence": 0.0, "conduction": 0.76}, "amorphous SiO₂": {"valence": -3.45, "conduction": 2.91}}, "G₀W₀ from HSE06, in the bulk crystal, on HSE06's scale, with no like correction to the defect's levels": {"known_error": "G₀W₀'s edges aren't shown to be better than the hybrids'. It has no vertex terms or vibrations, its gap of Si is 1.41 eV, or 26% over the 1.12 measured at room temperature, and a start from r²SCAN made seven crystals' gaps 6 to 15% narrower.", "Si": {"valence": -0.55, "conduction": 0.86}}}, "lowest held charges as the Fermi level rises through the gap of Si": {"HSE06": ["+1", "0", "−1"], "HISS": ["+1", "0", "−1"], "TASK": ["+1", "0", "−1"], "r²SCAN": ["+1", "0", "−1"]}, "charge_transition_levels": [{"charges": "+1/0", "eV": {"HSE06": 0.52, "HISS": 0.69, "TASK": 0.25, "r²SCAN": 0.2}, "against Si": {"in the gap": ["HSE06", "HISS", "TASK", "r²SCAN"]}, "in_HSE06": {"both_charges_can_be_the_lowest": true, "mass_weighted_distortion_angstrom_root_u": 9.5, "note": "The two charges differ in their bonds, so the distortion and any relaxation energy include that rebonding, which may have a barrier.", "from the edges of Si, eV": {"over_valence": 0.52, "under_conduction": 0.6}, "from the edges of amorphous SiO₂, eV": {"over_valence": 4.57, "under_conduction": 2.9}, "at the fixed atoms of charge +1": {"vertical_level_eV": 1.09, "relaxation_energy_eV": 0.56}, "at the fixed atoms of charge 0": {"vertical_level_eV": -0.1, "relaxation_energy_eV": 0.62}, "eV in a cell of twice the area": 0.49}}, {"charges": "0/−1", "eV": {"HSE06": 0.94, "HISS": 1.26, "TASK": 0.76, "r²SCAN": 0.66}, "against Si": {"in the gap": ["HSE06", "HISS", "TASK", "r²SCAN"]}, "in_HSE06": {"both_charges_can_be_the_lowest": true, "mass_weighted_distortion_angstrom_root_u": 14.8, "note": "The two charges differ in their bonds, so the distortion and any relaxation energy include that rebonding, which may have a barrier.", "from the edges of Si, eV": {"over_valence": 0.94, "under_conduction": 0.19}, "from the edges of amorphous SiO₂, eV": {"over_valence": 4.98, "under_conduction": 2.49}, "eV in a cell of twice the area": 0.79}}], "U = E(q+1) + E(q−1) − 2E(q), in eV, by q": {"0": {"HSE06": 0.41, "HISS": 0.58, "TASK": 0.52, "r²SCAN": 0.46}}, "charge_states": [{"charge": "+1", "formation_energy_eV": {"HSE06": 5.23, "HISS": 5.38, "r²SCAN": 5.55}, "in_HSE06": {"net_spin_moment_mu_B": 0, "atoms": [{"atom": "As209", "bonds_angstrom": {"O155": 1.75, "O170": 1.753, "O202": 1.776}, "bond_angles_degrees": [96.6, 96.8, 101.8], "iao_charge": 1.34}, {"atom": "Si4", "bonds_angstrom": {"O161": 1.582, "O205": 1.588, "Si10": 2.301}, "bond_angles_degrees": [114.0, 116.2, 124.7], "iao_charge": 1.28, "iao_charge_in_the_clean_stack": 1.08}, {"atom": "Si15", "bonds_angstrom": {"O161": 1.691, "Si7": 2.322, "Si23": 2.33, "Si20": 2.385}, "bond_angles_degrees": [100.6, 100.6, 107.2, 108.9, 111.5, 126.4], "iao_charge": 0.51, "iao_charge_in_the_clean_stack": -0.1}], "new_bonds_angstrom": {"Si15–O161": 1.69, "O155–As209": 1.75, "O170–As209": 1.75, "O202–As209": 1.78}, "broken_bonds_angstrom": {"Si4–Si15": 3.0}, "largest_move_of_a_host_atom_angstrom": {"within 5 Å": 1.96, "beyond": 0.18}, "included_correction_for_periodic_images_eV": -0.01, "near_atoms_angstrom": {"As209": [-0.04, -0.02, 0.08], "O170": [0.99, -0.91, -1.02], "O202": [-0.43, 1.43, -0.87], "O155": [1.24, 0.7, 1.03], "Si133": [-1.38, 2.68, -0.48], "Si140": [0.91, -1.54, -2.54], "O161": [-0.43, -1.96, 2.55], "Si5": [1.78, 1.46, 2.38], "O187": [-1.47, 2.86, 1.13], "Si4": [-1.96, -1.58, 2.36], "O143": [-0.56, -2.24, -2.7], "O163": [1.21, -0.3, -3.53], "O178": [-2.86, 2.4, -1.07], "O151": [-2.72, -2.66, -1.36], "H113": [-3.17, -0.49, -2.61], "Si130": [-1.43, -3.41, -1.99], "O167": [-0.56, -4.16, -0.83], "O205": [-2.85, -2.76, 1.77], "Si10": [-2.76, 0.11, 3.7], "Si15": [0.39, -2.9, 3.69], "Si7": [2.16, -3.67, 2.41], "Si23": [1.5, -1.43, 5.12], "Si20": [-1.19, -4.24, 4.87]}}, "change of HSE06's formation energy in a cell of twice the area, eV": 0.18, "higher_forms_without_the_electronic_search": {"HSE06": [{"eV_higher": 0.19, "net_spin_moment_mu_B": 0, "new_bonds_angstrom": {"Si1–O202": 1.64, "Si9–H111": 1.66, "O155–As209": 1.77, "O161–As209": 1.77, "O170–As209": 1.78}, "broken_bonds_angstrom": {"Si1–Si9": 3.27}}], "r²SCAN": [{"eV_higher": 0.09, "net_spin_moment_mu_B": 0, "new_bonds_angstrom": {"Si1–O202": 1.64, "Si9–H111": 1.67, "O155–As209": 1.78, "O161–As209": 1.78, "O170–As209": 1.78}, "broken_bonds_angstrom": {"Si1–Si9": 3.27}}, {"eV_higher": 0.15, "net_spin_moment_mu_B": 0, "new_bonds_angstrom": {"Si13–O155": 1.69, "O161–As209": 1.76, "O170–As209": 1.73, "O202–As209": 1.77}, "broken_bonds_angstrom": {"Si5–Si13": 3.01}}, {"eV_higher": 0.35, "net_spin_moment_mu_B": 0, "new_bonds_angstrom": {"Si14–O155": 1.68, "O161–As209": 1.78, "O170–As209": 1.74, "O202–As209": 1.79}, "broken_bonds_angstrom": {"Si5–Si14": 3.05}}, {"eV_higher": 1.52, "net_spin_moment_mu_B": 0, "new_bonds_angstrom": {"O155–As209": 1.66, "O161–As209": 1.68, "O170–As209": 1.68, "O202–As209": 1.7}}]}}, {"charge": "0", "formation_energy_eV": {"HSE06": 5.76, "HISS": 6.06, "r²SCAN": 5.74}, "in_HSE06": {"net_spin_moment_mu_B": 1, "atoms": [{"atom": "As209", "bonds_angstrom": {"O155": 1.757, "O170": 1.772, "O202": 1.807}, "bond_angles_degrees": [95.7, 96.1, 100.9], "iao_charge": 1.33}, {"atom": "Si4", "bonds_angstrom": {"O161": 1.63, "O205": 1.635, "Si15": 2.364}, "bond_angles_degrees": [106.0, 107.7, 114.9], "iao_charge": 0.95, "iao_charge_in_the_clean_stack": 1.08}, {"atom": "Si10", "bonds_angstrom": {"O161": 1.652, "Si1": 2.328, "Si18": 2.351, "Si19": 2.383}, "bond_angles_degrees": [103.0, 106.7, 107.7, 110.2, 113.0, 116.3], "iao_charge": 0.51, "iao_charge_in_the_clean_stack": -0.14}], "new_bonds_angstrom": {"Si10–O161": 1.65, "O155–As209": 1.76, "O170–As209": 1.77, "O202–As209": 1.81}, "broken_bonds_angstrom": {"Si4–Si10": 3.11}, "largest_move_of_a_host_atom_angstrom": {"within 5 Å": 1.83, "beyond": 0.16}, "hirshfeld_spins": {"Si4": 0.49, "Si15": 0.12, "As209": 0.08}, "hyperfine_couplings_MHz": [{"atom": "Si4", "isotope": "Si-29", "isotropic": -653.9, "principal_values": [-768.1, -599.8, -593.7]}, {"atom": "As209", "isotope": "As-75", "isotropic": 608.5, "principal_values": [584.7, 606.9, 633.9]}, {"atom": "Si15", "isotope": "Si-29", "isotropic": -140.6, "principal_values": [-174.3, -124.5, -123.0]}, {"atom": "O205", "isotope": "O-17", "isotropic": -47.8, "principal_values": [-59.7, -42.6, -41.1]}], "included_correction_for_periodic_images_eV": 0.0, "near_atoms_angstrom": {"As209": [0.0, 0.0, 0.0], "O155": [1.24, 0.67, 1.05], "O170": [1.12, -0.82, -1.1], "O202": [-0.32, 1.53, -0.91], "Si133": [-1.34, 2.71, -0.49], "O161": [-1.75, -0.64, 2.49], "Si140": [0.97, -1.52, -2.56], "Si4": [-1.27, -2.12, 1.99], "Si5": [1.76, 1.45, 2.39], "O187": [-1.45, 2.87, 1.12], "O143": [-0.51, -2.21, -2.68], "O163": [1.26, -0.32, -3.62], "O178": [-2.81, 2.39, -1.1], "O151": [-2.69, -2.66, -1.37], "H113": [-3.14, -0.47, -2.57], "Si130": [-1.38, -3.39, -1.98], "O167": [-0.51, -4.13, -0.82], "O205": [-2.62, -3.03, 1.78], "Si10": [-2.67, 0.11, 3.63], "Si15": [0.22, -2.92, 3.64], "Si1": [-4.18, 1.34, 2.36], "Si18": [-1.22, 1.36, 5.01], "Si19": [-3.95, -1.4, 4.95]}}, "change of HSE06's formation energy in a cell of twice the area, eV": 0.14, "higher_forms_without_the_electronic_search": {"r²SCAN": [{"eV_higher": 0.23, "net_spin_moment_mu_B": 1, "new_bonds_angstrom": {"Si14–O155": 1.65, "O161–As209": 1.79, "O170–As209": 1.76, "O202–As209": 1.8}, "broken_bonds_angstrom": {"Si5–Si14": 3.13}}, {"eV_higher": 0.27, "net_spin_moment_mu_B": 1, "new_bonds_angstrom": {"Si13–O155": 1.66, "O161–As209": 1.8, "O170–As209": 1.76, "O202–As209": 1.79}, "broken_bonds_angstrom": {"Si5–Si13": 3.07}}, {"eV_higher": 1.3, "net_spin_moment_mu_B": 1, "new_bonds_angstrom": {"O155–As209": 1.84, "O161–As209": 1.85, "O170–As209": 1.74, "O202–As209": 1.76}}]}}, {"charge": "−1", "formation_energy_eV": {"HSE06": 6.69, "HISS": 7.33, "r²SCAN": 6.4}, "in_HSE06": {"net_spin_moment_mu_B": 0, "atoms": [{"atom": "As209", "bonds_angstrom": {"O155": 1.794, "O161": 1.798, "O170": 1.974, "O202": 2.026}, "bond_angles_degrees": [85.0, 89.1, 89.4, 90.0, 99.6, 174.1], "iao_charge": 1.31}], "new_bonds_angstrom": {"O155–As209": 1.79, "O161–As209": 1.8, "O170–As209": 1.97, "O202–As209": 2.03}, "largest_move_of_a_host_atom_angstrom": {"within 5 Å": 1.47, "beyond": 0.37}, "included_correction_for_periodic_images_eV": 0.13, "near_atoms_angstrom": {"As209": [0.08, 0.12, -0.15], "O161": [-0.81, -1.06, 0.87], "O155": [1.39, 0.57, 1.0], "O170": [1.22, -1.34, -0.84], "O202": [-0.96, 1.62, 0.72], "Si140": [1.05, -1.73, -2.36], "Si4": [-1.49, -1.64, 2.21], "Si5": [1.74, 1.51, 2.27], "Si133": [-1.67, 2.85, 0.04], "O143": [-0.44, -2.39, -2.64], "O163": [1.29, -0.42, -3.33], "O178": [-2.88, 2.44, -0.96], "H113": [-3.1, -0.54, -2.52], "O151": [-2.71, -2.78, -1.39], "Si130": [-1.37, -3.51, -1.94], "O167": [-0.58, -4.31, -0.77], "O187": [-2.26, 3.79, 1.25]}}, "change of HSE06's formation energy in a cell of twice the area, eV": -0.01, "higher_forms_without_the_electronic_search": {"HSE06": [{"eV_higher": 0.12, "net_spin_moment_mu_B": 0, "new_bonds_angstrom": {"Si5–O202": 1.67, "Si14–O155": 1.66, "O161–As209": 1.88, "O170–As209": 1.82}, "broken_bonds_angstrom": {"Si5–Si14": 3.16}}], "r²SCAN": [{"eV_higher": 0.23, "net_spin_moment_mu_B": 0, "new_bonds_angstrom": {"O155–As209": 1.8, "O161–As209": 1.96, "O170–As209": 1.8, "O202–As209": 2.07}}, {"eV_higher": 0.32, "net_spin_moment_mu_B": 0, "new_bonds_angstrom": {"Si5–O202": 1.75, "O155–As209": 1.79, "O161–As209": 1.77, "O170–As209": 1.79}, "broken_bonds_angstrom": {"Si5–Si14": 2.91}}, {"eV_higher": 0.39, "net_spin_moment_mu_B": 0, "new_bonds_angstrom": {"Si10–O161": 1.63, "O155–As209": 1.78, "O170–As209": 1.8, "O202–As209": 1.93}, "broken_bonds_angstrom": {"Si4–Si10": 3.18}}, {"eV_higher": 0.53, "net_spin_moment_mu_B": 0, "new_bonds_angstrom": {"O155–As209": 1.97, "O161–As209": 1.81, "O170–As209": 1.91, "O202–As209": 1.82}}, {"eV_higher": 0.57, "net_spin_moment_mu_B": 0, "new_bonds_angstrom": {"O155–As209": 1.76, "O170–As209": 1.79, "O202–As209": 1.79}}, {"eV_higher": 0.6, "net_spin_moment_mu_B": 0, "new_bonds_angstrom": {"O155–As209": 1.98, "O161–As209": 1.97, "O170–As209": 1.8, "O202–As209": 1.82}}, {"eV_higher": 0.64, "net_spin_moment_mu_B": 0, "new_bonds_angstrom": {"Si5–As209": 2.66, "Si13–O155": 1.64, "O161–As209": 1.87, "O170–As209": 1.78, "O202–As209": 1.82}, "broken_bonds_angstrom": {"Si5–Si13": 3.14}}]}}], "to_add_to_HSE06's_formation_energies_eV": {"with Si from amorphous SiO₂ that is in equilibrium with the element O": -8.58}, "agreement_of_the_functionals": {"formation_energies_of_one_sign": "3 of 3"}, "run_times": ["r²SCAN relaxation in our DFT code (208 atoms): 37 s on 16 vCPUs (AMD EPYC).", "search of the defect's forms with the learned potential PET-MAD, 2 runs (208 atoms): 408 to 949 s each on 16 vCPUs (AMD EPYC).", "r²SCAN single point with a search for lower states in our DFT code (208 atoms): 67 s on 16 vCPUs (AMD EPYC).", "r²SCAN rough single points on the proposed forms in our DFT code, 8 runs (208 atoms): 74 to 141 s each on 16 vCPUs (AMD EPYC 9755, Intel Xeon).", "r²SCAN relaxation in our DFT code, 34 runs (208 atoms): 10 to 24 s each on one H100.", "relaxations with a learned potential, and not DFT, 6 runs (208 atoms): 7 to 14 s each on one shared H100.", "r²SCAN single point with a search for lower states in our DFT code, 3 runs (208 atoms): 11 to 13 s each on one H100.", "HSE06 relaxation in our DFT code, 2 runs (208 to 416 atoms): 17 to 32 s each on one H200.", "HSE06 single point with a search for lower states in our DFT code (208 atoms): 27 s on one H200.", "HSE06 relaxation in our DFT code, 9 runs (208 to 416 atoms): 14 to 51 s each on one H100.", "HSE06 single point with a search for lower states in our DFT code, 5 runs (208 atoms): 27 to 59 s each on one H100.", "HISS single point with a search for lower states in our DFT code, 3 runs (208 atoms): 41 to 50 s each on one H100.", "HISS single point with a search for lower states in our DFT code (208 atoms): 50 s on one H200.", "TASK single point with a search for lower states in our DFT code, 3 runs (208 atoms): 10 to 14 s each on one H100.", "TASK single point with a search for lower states in our DFT code (208 atoms): 72 s on 16 vCPUs (AMD EPYC)."]}